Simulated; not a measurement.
{"formula": "Fe(SeO4)F", "space_group": "C2/c", "property": "dielectric response", "method": {"name": "r²SCAN+U (U = 2.5 eV on Fe) finite displacements for the vibrations and the Born charges, by forces and Berry phases, and HSE06 perturbation theory for the electronic permittivity, at 0 K, in its magnetic order", "program": "dft", "known_error": "In our tests of this method on magnetic insulators in which HSE06 gave a value, most of them with a U, the electronic permittivity was typically 5% from the measured one (12 crystals, whose mean errors reached 10%), and the static one typically 7% (15, many measured at room temperature, whose mean errors reached 21%)."}, "notes": ["Perturbation theory here doesn't take r²SCAN with spin, so the electronic permittivity is HSE06's, on the same structure.", "The indices and the reflectance, at normal incidence, hold well below the gap and above the vibrations, and the polarisability is by Clausius and Mossotti's relation. A single permittivity is a mean over directions, and the single index and the reflectance follow from the mean electronic permittivity. The principal indices are listed lowest first, and the birefringence is their spread.", "Tensors have x along a and y in the plane of a and b, and a Born tensor is that of the atom at its site's listed position, with a row for each direction of the field. An element's sites are numbered in the structure's order.", "The listed frequencies are harmonic, at Γ and transverse, with each degenerate set given once. Stability away from Γ wasn't calculated.", "The remaining notes are on the crystal's structure and ground state.", "In our tests on oxides, the gap in r²SCAN with a U missed measured ones by 0.5 eV on average, and was about as often too wide as too narrow.", "r²SCAN+U can choose the wrong magnetic order, or give one to a crystal that really has none."], "structure": {"cell": {"a": 7.587, "b": 7.308, "c": 7.513, "beta": 120.13}, "sites": [["Fe", "4a", 0, 0, 0], ["Se", "4e", 0, 0.3881, 0.25], ["O", "8f", 0.0185, 0.2639, 0.4416], ["O", "8f", 0.1975, 0.4757, 0.8385], ["F", "4e", 0, 0.9303, 0.25]], "relaxed_in": "r²SCAN+U (U = 2.5 eV on Fe)", "starting_structure": "a calculated one, made by putting other elements into a structure from the Materials Project or the Crystallography Open Database and relaxing it with the learned potential PET-OMat"}, "values": {"static_permittivity": 9.83, "electronic_permittivity": 3.34, "ionic_permittivity": 6.5, "refractive_index": 1.83, "principal_refractive_indices": [1.778, 1.812, 1.889], "birefringence": 0.111, "reflectance_below_the_gap": 0.086, "electronic_polarisability_Å3_per_formula_unit": 9.42, "static_permittivity_tensor": [[11.3, 0, 0.98], [0, 8.49, 0], [0.98, 0, 9.75]], "electronic_permittivity_tensor": [[3.47, 0, 0.18], [0, 3.28, 0], [0.18, 0, 3.26]], "born_charges_e": [{"site": "Fe", "mean": 4.16, "tensor": [[4.5, -0.42, 0.3], [-1.3, 3.78, -0.32], [0.09, 1.01, 4.19]]}, {"site": "Se", "mean": 4.23, "tensor": [[4.39, 0, 0.13], [0, 4.16, 0], [0.49, 0, 4.14]]}, {"site": "O1", "mean": -1.72, "tensor": [[-1.21, -0.58, 0.34], [-0.55, -2.33, 0.8], [0.27, 0.92, -1.61]]}, {"site": "O2", "mean": -1.78, "tensor": [[-2.61, 0.59, -0.95], [0.75, -1.26, 0.36], [-0.97, 0.23, -1.48]]}, {"site": "F", "mean": -1.39, "tensor": [[-1.27, 0, 0.8], [0, -0.76, 0], [0.81, 0, -2.15]]}], "infrared_active_frequencies_cm-1": [119, 122, 157, 180, 184, 212, 213, 239, 286, 315, 327, 376, 381, 401, 438, 472, 481, 834, 840, 853, 897], "permittivity_that_each_adds": [0.06, 0.03, 0.11, 0.16, 0.57, 0.61, 1.55, 0.83, 0.14, 0.23, 0.64, 0.07, 0.0, 0.26, 0.19, 0.28, 0.0, 0.19, 0.26, 0.29, 0.0], "other_optical_frequencies_cm-1": [78, 108, 155, 164, 182, 235, 251, 286, 304, 368, 380, 451, 460, 486, 833, 837, 905, 927], "highest_polar_longitudinal_frequency_cm-1": 975}, "ground_state": {"method": "r²SCAN+U", "program": "dft", "energy_above_hull_meV_per_atom": 0, "magnetic_order": "antiferromagnetic"}, "notes_on_the_results": {"notes": ["Of the 6.50 that the ions add to the mean permittivity, 1.55 comes from the vibration at 213 cm⁻¹ (kinetic energy 49% F, 28% Fe and 22% O), 0.83 from that at 239 cm⁻¹ (69% O and 26% Fe) and 0.64 from that at 327 cm⁻¹ (84% O). The lowest vibration that adds 0.1 or more is at 157 cm⁻¹ (47% O, 35% F and 12% Fe), and adds 0.11. The polar vibrations' mean frequency, weighted by what each adds and taken over inverse squares, is 248 cm⁻¹. That leaves out those under 157 cm⁻¹, which together add only 0.09.", "The lowest optical vibration's kinetic energy is 58% O, 23% Se and 19% F, and the highest one's 79% O and 18% Se.", "The structure's symmetry forbids piezoelectricity.", "For comparison, the crystal was relaxed again and calculated wholly in PBEsol, with a U of 3.5 eV on Fe. Its volume there is 1.2% larger. Its gap on the k-mesh is then 2.10 eV. That gives a mean electronic permittivity of 4.18 and a static one of 11.9, with the lowest vibration at 75 cm⁻¹. That relaxation, and any run in PBEsol with phonons or Berry phases, count in this record's times, but not in its values."]}, "run_times": {"this_property": ["r²SCAN+U finite-difference Γ-point phonons with their ground state (28 atoms, 48 k-points, spin-polarised): 8.2 min on 16 vCPUs (Intel Xeon).", "r²SCAN+U single point with Berry-phase polarisation, 22 runs (28 atoms, 4×4×4 k-mesh, spin-polarised): 8 to 79 s each on 16 vCPUs, summing to 15 min.", "HSE06 single point (28 atoms, 16 k-points, spin-polarised): 54 s on 16 vCPUs (Intel Xeon).", "HSE06 DFPT permittivity and Born charges with their ground state (28 atoms, 16 k-points, further k-points of its own for the field's response, spin-polarised): 11 min on 32 vCPUs (Intel Xeon).", "PBEsol+U single point (28 atoms, 36 k-points, spin-polarised): 17 s on 4 vCPUs (AMD EPYC).", "PBEsol+U single point (28 atoms, 5×5×5 k-mesh, spin-polarised): 17 s on 16 vCPUs (AMD EPYC).", "PBEsol+U relaxation (28 atoms, 36 k-points, spin-polarised, 6 steps): 18 s on 16 vCPUs (AMD EPYC).", "PBEsol+U single point with band energies, 3 runs (28 atoms, 5×5×5 k-mesh, spin-polarised): from 18 s (bands at 11 k-points) to 34 s (bands at 75 k-points) on 16 vCPUs (AMD EPYC), summing to 72 s.", "PBEsol+U DFPT Γ-point phonons, permittivity and Born charges with their ground state (28 atoms, 48 k-points, further k-points of its own for the field's response, spin-polarised): 2.6 min on 16 vCPUs (AMD EPYC).", "Together these used 13 vCPU-hours."]}}